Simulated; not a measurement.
{"formula": "MgZn2As2", "space_group": "P-3m1", "property": "infrared spectrum", "method": {"name": "r²SCAN, from the harmonic vibrations at Γ and the Born charges", "program": "dft", "known_error": "In our tests of r²SCAN on 200 measured infrared and Raman lines of 41 crystals, half of the frequencies were within 1.6% and nine in ten within 7%, soft ones worst, but no intensity was compared with a measurement."}, "notes": ["By symmetry, the optical modes are 2A1g + 2Eg, seen in Raman spectra alone; and 2A2u + 2Eu, seen in infrared spectra alone.", "Only a few kinds of bond are examined in naming a mode's motion, so it may also stretch others.", "The lines are at their harmonic, transverse frequencies. Stability away from Γ wasn't calculated. Intensities are areas, averaged over directions and for a mole of the formula as it's written. A relative one has the largest as 100, and is null where symmetry forbids the line. Brackets give the direction of the field that is absorbed. Only the main shares of the kinetic energy are given."], "caution": "The crystal's structure or ground state is in some doubt; see the notes after the results.", "values": {"infrared_active_lines": 4, "strongest_line_cm-1": 179, "its_intensity_km_per_mol": 1028, "total_intensity_km_per_mol": 2450, "highest_polar_longitudinal_frequency_cm-1": 273, "lines": [{"frequency_cm-1": 75, "symmetry": "Eg", "relative_intensity": null, "raman_active": true, "kinetic_energy": "As 56%, Zn 44%"}, {"frequency_cm-1": 129, "symmetry": "A1g", "relative_intensity": null, "raman_active": true, "kinetic_energy": "Zn 92%"}, {"frequency_cm-1": 146, "symmetry": "Eu (⊥ c)", "relative_intensity": 51, "raman_active": false, "kinetic_energy": "Mg 90%"}, {"frequency_cm-1": 153, "symmetry": "A2u (∥ c)", "relative_intensity": 73, "raman_active": false, "kinetic_energy": "As 49%, Zn 30%, Mg 21%", "motion": "stretches Zn–As"}, {"frequency_cm-1": 179, "symmetry": "Eu (⊥ c)", "relative_intensity": 100, "raman_active": false, "kinetic_energy": "As 49%, Zn 49%", "motion": "stretches Zn–As"}, {"frequency_cm-1": 189, "symmetry": "Eg", "relative_intensity": null, "raman_active": true, "kinetic_energy": "Zn 56%, As 44%", "motion": "stretches Zn–As"}, {"frequency_cm-1": 191, "symmetry": "A1g", "relative_intensity": null, "raman_active": true, "kinetic_energy": "As 92%", "motion": "stretches Zn–As"}, {"frequency_cm-1": 240, "symmetry": "A2u (∥ c)", "relative_intensity": 15, "raman_active": false, "kinetic_energy": "Mg 71%, Zn 27%"}]}, "structure": {"cell": {"a": 4.05, "c": 6.688}, "sites": [["Mg", "1a", 0, 0, 0], ["Zn", "2d", "1/3", "2/3", 0.3732], ["As", "2d", "1/3", "2/3", 0.7605]], "relaxed_in": "r²SCAN", "starting_structure": "a calculated one, made by putting other elements into a structure from the Materials Project or the Crystallography Open Database and relaxing it with the learned potential PET-OMat"}, "ground_state": {"method": "r²SCAN", "program": "dft", "energy_above_hull_meV_per_atom": 0, "magnetic_order": "none"}, "notes_on_the_results": {"notes": ["The Born charges, as means over directions and each element's atoms, are 3.12 for Mg, 1.90 for Zn and −3.46 for As.", "The remaining notes are on the crystal's structure and ground state.", "In r²SCAN, a gap as narrow as this crystal's is often half the real one, or less."]}, "run_times": {"this_property": ["r²SCAN DFPT Γ-point phonons, permittivity and Born charges with their ground state (5 atoms, 288 k-points, 972-point k-mesh for the density and further k-points of its own for the field's response): 32 s on 16 vCPUs (AMD EPYC)."]}}